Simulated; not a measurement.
{"formula": "CaYAuTe3", "space_group": "P2_1/m", "property": "surface energy and band edges", "of": {"face": "(1 0 0)", "termination": "Te, with Au at 0.22 Å beneath it as cut"}, "method": {"name": "r²SCAN+rVV10 on a slab, with HSE06 for the band edges that are marked so", "program": "dft", "known_error": "In our tests on ten faces, ionisation energies were on average 0.4 eV off in HSE06 and 0.8 in r²SCAN, and up to 1.1 and 1.7 too low (MgO), and seven faces' affinities 0.3 and 0.4 eV off on average, and up to 0.9 and 1.2; the surface energy is untested."}, "notes": ["The slab is bare and stoichiometric. A learned potential (PET-OMat) chose its cut and starting positions, from which r²SCAN+rVV10 relaxed it, with its middle held. A reconstruction may have been missed.", "The values leave out spin–orbit coupling.", "The remaining notes are on the crystal's structure and ground state.", "Without spin–orbit coupling, a narrow gap in r²SCAN+rVV10 of a compound of Sb, Te, Hg or Tl can be too wide as well as too narrow."], "caution": "Some of these results are doubtful; see the notes after them.", "structure": {"cell": {"a": 8.352, "b": 4.255, "c": 10.148, "beta": 103.1}, "sites": [["Ca", "2e", 0.209, 0.25, 0.2808], ["Y", "2e", 0.6814, 0.25, 0.1737], ["Au", "2e", 0.0927, 0.25, 0.586], ["Te", "2e", 0.0659, 0.25, 0.8524], ["Te", "2e", 0.5881, 0.25, 0.8557], ["Te", "2e", 0.7128, 0.25, 0.4776]], "relaxed_in": "r²SCAN+rVV10", "starting_structure": "a calculated one from the Open Quantum Materials Database", "slab": {"atoms": 72, "thickness_A": 24.4, "surface_cell": {"a": 8.51, "b": 11.0, "gamma": 67.3}}}, "values": {"surface_energy_J_per_m2": 0.56, "ionisation_energy_eV": 5.51, "electron_affinity_eV": 5.08, "ionisation_energy_hse06_eV": 5.73, "electron_affinity_hse06_eV": 4.96, "gap_at_face_eV": 0.43, "tensile_surface_stress_averaged_over_directions_N_per_m": -0.5, "outer_atoms_move_out_from_slab_middle_A": {"Te": 0.18}}, "ground_state": {"method": "r²SCAN+rVV10", "program": "dft", "energy_above_hull_meV_per_atom": 32, "magnetic_order": "none"}, "notes_on_the_results": {"notes": ["Relaxing doubles the face's cell.", "It moves Te atoms by up to 1.6 Å, so the values are of a face that has rearranged, and may no longer end as it was cut.", "The cut breaks 9.3 Ca–Te (3.20 Å) and 4.6 Au–Te (3.11 Å) bonds per nm², besides 4.6 Au–Au (2.96 Å) contacts, for the two new faces together."]}, "run_times": {"this_property": ["The learned potential PET-OMat, first guess at the structure, which DFT may not use (12 atoms): 8 s on 4 vCPUs (AMD EPYC).", "The learned potential PET-OMat, screening and relaxations of candidate slabs, 3 runs (at most 128 atoms): from 48 s (1 face) to 5.2 min (13 faces) on 16 vCPUs, summing to 7.6 min.", "r²SCAN+rVV10 relaxation in a fixed cell, 6 runs (cell with vacuum): from 55 s (36 atoms, 18 k-points, 4 steps) to 3.7 min (72 atoms, 6 k-points, 7 steps) on 16 vCPUs (Intel Xeon), summing to 10 min.", "r²SCAN+rVV10 single point, 10 runs: from 10 s (12 atoms, 105 k-points) to 3.7 min (72 atoms, 12 k-points, cell with vacuum) on 16 vCPUs (Intel Xeon), summing to 9.0 min.", "r²SCAN+rVV10 single point, 2 runs (24 atoms, 8 k-points, cell with vacuum): 29 to 51 s each on 4 vCPUs (Intel Xeon).", "r²SCAN+rVV10 single point with band energies, 3 runs (cell with vacuum): from 1.7 min (36 atoms, 21 k-points, bands at 21 k-points) to 6.7 min (72 atoms, 12 k-points, bands at 17 k-points) on 16 vCPUs (Intel Xeon), summing to 10 min.", "r²SCAN+rVV10 single point with band energies, 2 runs (12 atoms, bands at 1 k-point): 12 s (48 k-points) and 14 s (70 k-points) on 4 vCPUs (Intel Xeon).", "HSE06 single point with band energies (12 atoms, 48 k-points, bands at 1 k-point): 43 s on 16 vCPUs (Intel Xeon).", "HSE06 single point, 3 runs (cell with vacuum): from 78 s (24 atoms, 8 k-points) to 4.7 min (48 atoms, 4 k-points) on 16 vCPUs (Intel Xeon), summing to 8.6 min.", "Together these used 12 vCPU-hours.", "These runs were for 3 cuts of its faces together."]}}